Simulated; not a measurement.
{"formula": "Zr5Si2Te", "space_group": "I4/mcm", "property": "optical response and colour of a metal", "method": {"name": "r²SCAN", "program": "dft", "known_error": "In our tests on 21 metals, its reflectance near 633 nm missed the measured one by 4 percentage points in the median, but by 19 to 28 in copper, TiN and AuAl₂, and in an earlier test by 38 in VN."}, "notes": ["The spectrum is that of independent particles, without local fields or spin–orbit coupling. The free electrons' damping isn't calculated, but taken as 0.1 eV. The transitions between bands are smeared by 0.1 eV, and their lifetimes, which would smooth peaks and dips, are left out.", "A reflectance is a flat surface's at normal incidence, and the colour is that of its mirror reflection in daylight. They and ε are means over polarisations. The film is free-standing and has that mean ε, and the sunlight is AM1.5G. The sphere is far smaller than the wavelength, and a value for a range is a mean over photon energy.", "The lowest plasmon is taken as the first energy at which ε₁ rises through zero with an ε₂ under 2, or under 5 if that zero is sharp. The strongest peak of energy loss can lie far higher. Over 8 eV ε₁ often grazes zero, so the plasmon can be many eV wide, and another zero could have counted. Its energy hasn't been tested against measurement."], "structure": {"cell": {"a": 7.035, "c": 12.981}, "sites": [["Zr", "4c", 0, 0, 0], ["Zr", "16l", 0.1649, 0.6649, 0.141], ["Si", "8h", 0.3712, 0.8712, 0], ["Te", "4a", 0, 0, 0.25]], "relaxed_in": "r²SCAN", "starting_structure": "a guess, made by putting other elements into another crystal's structure, and relaxing or resizing it with learned potentials"}, "values": {"unscreened_plasma_energy_of_free_electrons_eV": 2.61, "polarisation_of_plasmon_and_onset": "none, as they are those of the mean ε", "lowest_plasmon_eV": 17.63, "interband_onset_eV": null, "reflectance_percent": {"450 nm": 46, "550 nm": 47, "633 nm": 49, "650 nm": 50}, "permittivity_at_633_nm": {"ε1": 3.2, "ε2": 18}, "interband_ε2": {"0.5 eV": 47, "0.75 eV": 38, "1 eV": 31, "1.25 eV": 26, "1.5 eV": 22, "2 eV": 18, "3 eV": 13, "5 eV": 9.6}, "colour_CIELAB": {"L*": 74, "a*": 2, "b*": 2, "C*": 3}, "sunlight_absorbed_by_an_opaque_piece_percent": 48, "daylight_through_a_10_nm_film_percent": 27, "width_of_hyperbolic_range_eV": 0.0, "absorption_of_a_small_sphere_in_water_um2_per_um3": {"400 to 700 nm": 15, "700 to 1350 nm": 5.6}, "mean_interband_ε2_from_800_to_2500_nm": 32}, "ground_state": {"method": "r²SCAN", "program": "dft", "energy_above_hull_meV_per_atom": 0, "magnetic_order": "none"}, "notes_on_the_results": {"notes": ["The mean ε₁ first rises through zero at 0.64 eV, but with an ε₂ of 43 that is too damped to count as a plasmon. The lowest zero that is sharp, or has little loss, is the plasmon at 17.63 eV.", "The mean ε₂ of the transitions between bands is already over 1 at 0.3 eV, the lowest energy that is looked at, so no onset is given. A clear window, in which it stays under 1 just above the plasmon, is looked for only where the plasmon lies under 5 eV.", "At 633 nm, depending on the polarisation, it reflects 51% across c and 47% along c, a contrast of 4 points.", "The absorption of a small sphere of it in water has no strong, clear peak between 0.5 and 5 eV, but rises to 45 μm² per μm³ by 5 eV. The sphere's plasmon needs ε₁ near −3.5 and a small ε₂.", "From 5.58 eV to 5.99 eV, ε₁ is negative for one polarisation and positive for another, and that is the widest of several such stretches. But to count as hyperbolic it has to be larger in size than ε₂ in both, and no such range is 0.05 eV wide. Within that stretch it comes nearest at 5.76 eV, where ε is −0.84 + 9.1i across c and 1.2 + 10i along c."]}, "run_times": {"this_property": ["r²SCAN single point with independent-particle optics (16 atoms, 200 k-points, 100-point k-mesh for the optics, 227 bands, k·p interpolation between the k-points): 2.0 min on 4 vCPUs (AMD EPYC)."]}}